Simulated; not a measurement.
{"fragment": "CH3", "formula": "CH3", "covered_by": "I*, 10 in the cell, or 6.8 a nm²", "face": "θ-CuAl₂(001)", "about": "Part of a network of reactions for the thermal atomic layer deposition of CuAl2 on itself. The slab was cut from the crystal at rev-vdW-DF2's lattice (a = 6.044, c = 4.870 Å), and is 7.1 Å thick, with its lowest 55% of atoms held and Al outermost. In rev-vdW-DF2 it had the lowest surface energy of 29 endings of 9 low-index faces that aren't polar, each in its smallest cell, at chemical potentials midway between those of the film's equilibria with its two neighbouring solids. In rev-vdW-DF2's tests of this slab with Cl, CO and an adatom, a finer k-mesh than the energies' moved an energy of adsorption by up to 0.07 eV (5.8%), a wider cell (where the site was the same) by 0.02 eV (1.8%), and more held layers by 0.10 eV (8.0%), where the percentages are of those energies' mean size. The film is taken to be this form of the crystal, though it may grow in another, or be amorphous.", "method": "Plane-wave PAW DFT in our DFT code. rev-vdW-DF2 made the structures and vibrations, from starts that learned potentials proposed, and r²SCAN+rVV10, optB88-vdW and RPBE are single points on those structures. optB88-vdW is close kin to rev-vdW-DF2, so their agreement shows little. RPBE has no dispersion, so it binds large fragments too weakly, to the slab and to each other. A star marks what is adsorbed. Energies are electronic, with no zero-point energy unless they say so. PET-MAD ran with D3 dispersion. The slab is Al64Cu24, with its lowest 48 atoms held, in a cell of 1.46 nm² by 22.5 Å, with a dipole correction. Its k-mesh is 3×3 for structures and 3×3 for energies, which are extrapolated from a Gaussian smearing of 0.2 eV. Each energy had a search for lower electronic states. rev-vdW-DF2's also tested for a magnet, and the other methods have spin only where it found one. In a bond or a structure the slab's atoms are marked (s) and the layer's (l), and z is from the slab's highest atom under the layer alone. Atoms count as bonded within 1.22 times the sum of their covalent radii plus 0.1 Å, and hollows of different stacking aren't told apart. Wavenumbers are with the slab held still, so by the reduced mass the stretch of a bond to one of its atoms is too low, by up to about half where that atom is much the lighter. The layer is held still too, so the stretch of a heavy atom's bond to one of its light atoms can be several times too low. The layer's copies are spectators, and whatever the equation names is added to them. Every structure has that same count, which stay whole on the slab but are arranged anew, and its energy is taken against the layer alone, as its own search arranged it, which needn't be the lowest way. What is added can squeeze the spectators into the rest of a small cell, which can cost more than on a wide face at this coverage. Only a metal atom that is added, bare or in a complex, may bond to spectators, and not if one of its ligands is their like. Any other bond to one counts as another species, and so as another step. Whether such a layer would form, or last at a process's temperature, isn't tested here.", "the_layer_alone_in_rev-vdW-DF2": {"copies_by_their_bonds": {"I to 1 Al": 5, "I to 2 Al": 3, "I to 3 Al": 2}}, "known_errors": ["Against 9 binding energies of H, O and small molecules on Ru, Rh and Ir, derived from measurements, the mean absolute error was 0.33 eV (29% of the mean size) in rev-vdW-DF2, 0.49 (43%) in r²SCAN+rVV10, 0.33 (29%) in optB88-vdW and 0.29 (25%) in RPBE. In rev-vdW-DF2, all of them were too strong. RPBE's error is mostly that of NH₃ and two alkanes, which it binds too weakly or not at all. In rev-vdW-DF2, 7 differences between them of over 0.2 eV (0.61 on average) were 25% off, and 100% had the right sign. So rev-vdW-DF2 missed our pass mark (0.2 eV and 25%, with differences under 50% off and 85% right in sign). Trends between faces are barely tested. No measured case had a halogen, a precursor or a large ligand, or was on Mo or a compound.", "That check is of clean faces. Among spectators only two values were checked, water's binding among O on Ru and CO's barrier to burning among O on Rh (with 0.44 of a layer, against the measured 0.5), and the mean absolute error was 0.18 eV (20% of the mean size) in rev-vdW-DF2, 0.33 (37%) in r²SCAN+rVV10, 0.18 (21%) in optB88-vdW and 0.27 (30%) in RPBE. These are too few for a pass.", "A lower arrangement may exist. A fragment that is no step's reactant has seldom had such a start.", "Of 161 random states and tops on covered faces, a search twice as long from another seed found one lower by over 0.1 eV for 29 (18%), by 1.12 eV at most, and only a higher one for 25. It found one for 1 of the 2 that had none.", "In 14 random cases with no spin in the narrower cells, VASP's r²SCAN+rVV10 gave the saddles' heights over their two ends within 0.008 eV of this program's on average (1.0% of their mean size), and 0.04 eV at worst."], "search": "The learned potential PET-MAD relaxed 120 starts, and then 64 changes to the lowest. Some were set aside, as it bonded to a spectator (13 starts); a spectator rose out of contact with the slab (8 starts); one of the slab's atoms left its site (3 starts); two spectators came within bonding distance (1 start). Another learned potential relaxed the lowest again. DFT relaxed 4 of the proposed structures.", "reaction": "CH3(g) → CH3*", "its_energy_eV": {"covered": {"rev-vdW-DF2": -1.43, "r²SCAN+rVV10": -1.41, "optB88-vdW": -1.52, "RPBE": -0.68, "range": "0.84 eV, 67% of their mean size (0.11 eV without RPBE)", "signs": "agree"}, "clean": {"rev-vdW-DF2": -2.27, "r²SCAN+rVV10": -2.11, "optB88-vdW": -2.3, "RPBE": -1.95}}, "rise_from_the_clean_face_eV": {"rev-vdW-DF2": 0.84, "r²SCAN+rVV10": 0.7, "optB88-vdW": 0.78, "RPBE": 1.27, "range": "0.57 eV, 64% of their mean size (0.14 eV without RPBE)", "signs": "agree"}, "in_rev-vdW-DF2": {"bonded": "C to 1 Al", "bonded_on_the_clean_face": "C to 1 Al", "bonds_to_the_slab_Å": {"C1–Al(s)": [2.0]}, "own_bonds_Å": {"C1–H2": 1.1, "C1–H3": 1.1, "C1–H4": 1.09}, "bader_charge_e": -0.69, "bader_charges_e": {"C1": -0.7, "H2": -0.0, "H3": -0.01, "H4": 0.02}, "work_function_eV": {"the_layer_alone": 4.96, "with_it": 4.92}, "to_the_nearest_spectators_Å": ["H4–I(l) 2.76", "H4–I(l) 2.87", "H2–I(l) 3.06"], "structure_Å": "C1 0.00 0.00 2.07; H2 -1.05 -0.18 2.33; H3 0.27 1.03 2.33; H4 0.62 -0.67 2.67; Al(s) 0.29 -0.34 0.12; I(l) 1.26 -3.25 1.95; I(l) 3.44 -0.20 2.78; I(l) -2.42 -2.88 2.73"}, "notes_on_the_results": {"doubts": ["CH3*, with the layer, moves an atom of the slab by about 1.6 Å, so it doesn't simply lie on the face as that was cut."]}, "run_times": ["a search for a fragment's layers with the learned potential PET-MAD (104 atoms): 2,103 s on 16 vCPUs (AMD EPYC).", "anneals by molecular dynamics, and relaxations with a learned potential, and not DFT (98 atoms): 121 s on one shared H100.", "relaxations with a learned potential, and not DFT, 2 runs (98 to 102 atoms): 1 to 2 s each on one shared H100.", "rev-vdW-DF2 relaxation of a slab in our DFT code, 9 runs (98 to 102 atoms): 152 to 830 s each on 16 vCPUs (AMD EPYC, Intel Xeon).", "rev-vdW-DF2 single point on a slab in our DFT code, with a search for lower electronic states, 3 runs (98 to 102 atoms): 75 to 349 s each on 16 vCPUs (AMD EPYC, Intel Xeon).", "a search for a fragment's poses with the learned potential PET-MAD (92 atoms): 115 s on 16 vCPUs (AMD EPYC).", "a search for a fragment's poses among spectators with the learned potential PET-MAD (102 atoms): 547 s on 16 vCPUs (AMD EPYC).", "r²SCAN+rVV10 single point on a slab in our DFT code, with a search for lower electronic states, 2 runs (98 to 102 atoms): 139 to 204 s each on 16 vCPUs (AMD EPYC).", "optB88-vdW single point on a slab in our DFT code, with a search for lower electronic states, 2 runs (98 to 102 atoms): 63 to 195 s each on 16 vCPUs (AMD EPYC, Intel Xeon).", "RPBE single point on a slab in our DFT code, with a search for lower electronic states, 2 runs (98 to 102 atoms): 42 to 78 s each on 16 vCPUs (AMD EPYC, Intel Xeon).", "rev-vdW-DF2 force constants of an adsorbate by finite differences in our DFT code (102 atoms): 692 s on 16 vCPUs (AMD EPYC)."]}